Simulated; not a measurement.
{"formula": "BaTiGe3O9", "space_group": "P-6c2", "property": "piezoelectric response", "method": {"name": "r²SCAN, from the Berry phases and stresses of strained cells, the Born charges and the vibrations at Γ, at 0 K", "program": "dft", "known_error": "In our tests of r²SCAN on three crystals like wurtzite, d₃₃ was 2 to 20% from the measured one, and a soft crystal's coefficients, or those whose electrons' and atoms' parts largely cancel, can be much further off."}, "notes": ["The coefficients are the independent ones of one domain, in Voigt's notation, with x along a and y in the plane of a and b. e is for a held strain, and d for a free crystal. Both change sign in the inverted crystal.", "The remaining notes are on the crystal's structure and ground state.", "In a wide-gap oxide of Ti, V, Nb, Ta, Mo or W, the gap in r²SCAN is typically 0 to 15% below the measured edge of absorption, by our tests."], "structure": {"cell": {"a": 6.825, "c": 10.201}, "sites": [["Ba", "2a", 0, 0, 0], ["Ti", "2c", "1/3", "2/3", 0], ["Ge", "6k", 0.4448, 0.0329, 0.25], ["O", "6k", 0.3929, 0.2634, 0.25], ["O", "12l", 0.1088, 0.4199, 0.1078]], "relaxed_in": "r²SCAN", "starting_structure": "a calculated one from the Materials Project"}, "values": {"largest_longitudinal_e_C_per_m2": 0.11, "largest_longitudinal_d_pC_per_N": 1.1, "largest_shear_d_pC_per_N": 2.1, "size_of_hydrostatic_d_pC_per_N": 0.0, "largest_longitudinal_g_mV_m_per_N": 10.7, "largest_thickness_coupling_k2_percent": 0.1, "largest_shear_thickness_coupling_k2_percent": 0.2, "largest_clamped_film_e31f_C_per_m2": 0.15, "largest_harvesting_figure_GPa": 0.21, "e_C_per_m2": {"e22": -0.11}, "d_pC_per_N": {"d22": -1.1}, "elastic_constants_GPa": {"C11": 160, "C12": 61.0, "C13": 80.0, "C33": 203, "C44": 44.1}}, "ground_state": {"method": "r²SCAN", "program": "dft", "energy_above_hull_meV_per_atom": 19, "magnetic_order": "none"}, "notes_on_the_results": {"notes": ["The longitudinal e is largest in size along the lattice's [1 −1 0], at −0.11 C/m². Of that, +0.09 comes from the electrons with the atoms held, and −0.20 from the atoms' shifts, to which the vibration at 541 cm⁻¹ (58% O and 39% Ge, by kinetic energy) gives −0.21.", "A plate's most nearly longitudinal thickness vibration has a coupling k² of up to 0.1%, with the plate's normal along the lattice's [1 −1 0]. Along it, the static permittivity with the cell held is 11.3, and the stiffness against stretching is 160 GPa. A shear thickness vibration's k² is up to 0.2%, with the normal along a. Its motion is along (x, y, z) = (0.00, 1.00, 0.00), with an e of 0.11 C/m² in size and a stiffness at zero field of 49.3 GPa. The static permittivity along that normal is 11.3.", "In a film that its substrate holds in the plane, the transverse coefficient e₃₁,f, which is the charge on its faces for a stretch in the plane, is up to 0.15 C/m² in size, with the film's normal along the lattice's [1 −1 0]. With that normal, e₃₁,f is +0.15 C/m² for a stretch along (x, y, z) = (0.50, 0.87, 0.00), against +0.05 for one across that. Of the +0.15, −0.12 comes from the electrons with the atoms held, and +0.27 from the atoms' shifts, to which the vibration at 541 cm⁻¹ (58% O and 39% Ge, by kinetic energy) gives +0.29. The harvesting figure e₃₁,f²/ε is up to 0.21 GPa, with the normal along the lattice's [1 −1 0], where the film's relative permittivity is 11.3.", "In size, the largest longitudinal d is 1.1 pC/N, along the lattice's [1 −1 0]. The largest voltage coefficient g of a plate with electrodes on its faces, which is d over the free crystal's permittivity, both along its normal, is 10.7 mV m/N, along the lattice's [1 −1 0]. The largest shear coefficient of any cut is 2.1 pC/N in size, with the field along a, and the shear in a plane that contains the field. The crystal isn't polar, so an equal pressure on all sides gives no polarisation."]}, "run_times": {"this_property": ["r²SCAN DFPT Γ-point phonons, permittivity and Born charges with their ground state (28 atoms, 48 k-points, further k-points of its own for the field's response): 98 s on 16 vCPUs (AMD EPYC).", "r²SCAN single point with Berry-phase polarisation, 3 runs (28 atoms, 48 k-points): 22 to 23 s each on 4 vCPUs (AMD EPYC), summing to 68 s.", "r²SCAN single point with Berry-phase polarisation, 2 runs (28 atoms, 48 k-points): 13 to 15 s each on 16 vCPUs (AMD EPYC).", "Together these used 38 vCPU-minutes."]}}